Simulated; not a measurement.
{"formula": "CaCO3", "space_group": "R-3c", "property": "relaxed structure and formation energy", "method": {"name": "r²SCAN", "program": "dft", "known_error": "On oxides and halides in our tests, it missed measured formation enthalpies by 0.07 eV per atom and volumes by 1% on average. Its competing phases and elements may have used any of our builds. Put on one zero, their energies agreed within 0.13 meV per atom in nine of ten, but about one magnetic run in fifty ended in another state."}, "notes": ["A learned potential took the relaxation's first steps, and DFT finished it. No distortion of lower symmetry was looked for, except any that an order of spins or orbitals brings, so the crystal may be unstable against one.", "The hull is built from a list of measured and predicted phases of these elements, in the same method. Most of those were relaxed by a learned potential and then loosely by DFT, which in a few left the potential's cell as it was.", "The formation energy is relative to fcc Ca, graphite and O₂ molecules.", "The gap in r²SCAN is typically 20 to 30% too narrow, by our tests."], "structure": {"cell": {"a": 5.004, "c": 16.967}, "sites": [["Ca", "6b", 0, 0, 0], ["C", "6a", 0, 0, 0.25], ["O", "18e", 0.2571, 0, 0.25]], "relaxed_in": "r²SCAN", "before_relaxation": {"source": "a measured one from the Crystallography Open Database", "space_group": "R-3c", "cell": {"a": 4.988, "c": 17.061}, "sites": [["Ca", "6b", 0, 0, 0], ["C", "6a", 0, 0, 0.25], ["O", "18e", 0.2567, 0, 0.25]]}}, "values": {"formation_energy_eV_per_atom": -2.433, "energy_above_hull_meV_per_atom": 0, "cohesive_energy_eV_per_atom": 6.08, "band_gap_eV": 5.8, "gap_is_direct": false, "least_direct_gap_eV": 5.91, "density_g_per_cm3": 2.71, "volume_Å3_per_atom": 12.26, "magnetic_order": "none", "dimensions_of_bonding": 3, "is_polar": false, "nearest_neighbours_Å": {"C–O": 1.29, "Ca–O": 2.36}, "neighbours": {"Ca": "6 O at 2.36 Å [CaO₆ octahedron]", "C": "3 O at 1.29 Å", "O": "1 C at 1.29 Å and 2 Ca at 2.36 Å"}, "lowest_mixture_of_other_formulas": [{"formula": "Ca2CO4", "space_group": "Pnma", "share_of_atoms": 0.7, "formation_energy_eV_per_atom": -2.573}, {"formula": "CO2", "space_group": "Pa-3", "share_of_atoms": 0.3, "formation_energy_eV_per_atom": -1.365, "structure_is_from": "the Materials Project"}], "energy_above_that_mixture_meV_per_atom": -223}, "measured": ["Measured at 297 K: a = 4.988 Å and c = 17.061 Å (Markgraf and Reeder, American Mineralogist 70, 590, 1985; COD 9000965). The relaxed volume is 0.1% larger. In the measured cell, the relaxed fractional coordinates put every atom within 0.01 Å of its measured place.", "The measured enthalpy of formation is −2.504 eV per atom, at 298 K, taken here to be of the form with space group R-3c (quoted by Duan et al., PLoS One, 2016).", "The measured bulk modulus is 76.1 GPa, a Voigt–Reuss–Hill average, at room temperature, from elastic constants by Brillouin spectroscopy, on a single crystal (Chen et al., American Mineralogist, 2001).", "The measured isotropic shear modulus is 32.8 GPa, a Voigt–Reuss–Hill average, at room temperature, from elastic constants by Brillouin spectroscopy, on a single crystal (Chen et al., American Mineralogist, 2001).", "The measured isotropic Poisson's ratio is 0.309, at room temperature, from the bulk and shear moduli (assessed by Schmitt, Treatise on Geophysics, 2015).", "The measured hardness is 1.08 GPa, a mean Vickers hardness, by microindentation, on polished sections of the mineral (Young, thesis, 1961).", "The measured longitudinal speed of sound is 6.53 km/s, from the elastic constants, on a single crystal (quoted by Kieffer, Reviews of Geophysics and Space Physics, 1979).", "The measured transverse speed of sound is 3.44 km/s, from the bulk and shear moduli (assessed by Schmitt, Treatise on Geophysics, 2015).", "The measured heat capacity is 16.7 J/(K·mol of atoms), at 298 K, from a thermochemical table (quoted by the CRC Handbook of Chemistry and Physics, 2000).", "The measured standard entropy is 18.34 J/(K·mol of atoms), at 298 K, from a thermochemical table (quoted by the CRC Handbook of Chemistry and Physics, 2000).", "The measured linear thermal expansion is 4.38 × 10⁻⁶/K, from 293 to 373 K, by dilatometry, on a natural single crystal (Rosenholtz and Smith, 1949).", "The measured linear thermal expansion is 23.58 × 10⁻⁶/K, along c, from 293 to 373 K, by dilatometry, on a natural single crystal (Rosenholtz and Smith, 1949).", "The measured linear thermal expansion is −5.22 × 10⁻⁶/K, in the basal plane, from 293 to 373 K, by dilatometry, on a natural single crystal (Rosenholtz and Smith, 1949).", "The measured thermal conductivity of the lattice is 3.63 W/(m K), along c, in the direction of greatest conductivity, at 303 K, on a single crystal (quoted by Diment and Pratt, U.S. Geological Survey Open-File Report 88-690, 1988).", "The measured thermal conductivity of the lattice is 3.16 W/(m K), in the basal plane, in the direction of least conductivity, at 303 K, on a single crystal (quoted by Diment and Pratt, U.S. Geological Survey Open-File Report 88-690, 1988).", "The measured highest Raman-active phonon that isn't an LO mode is 1440 cm⁻¹, by Raman spectroscopy, on a powder (Kim et al., RSC Advances, 2023).", "The measured static permittivity is 8.84, at 900 MHz, at room temperature, by matching to immersion liquids, on a powdered mineral (Church et al., Bureau of Mines Report of Investigations 9194, 1988).", "The measured static permittivity is 8.31, along c (quoted by Boström et al., arXiv:2309.08240, 2023).", "The measured static permittivity is 8.68, in the basal plane (quoted by Boström et al., arXiv:2309.08240, 2023).", "The measured electronic permittivity is 2.17, along c, by far-infrared reflectance (quoted by Janovec et al., 2025).", "The measured electronic permittivity is 2.63, in the basal plane, by far-infrared reflectance (quoted by Janovec et al., 2025).", "The measured refractive index is 1.486, for light of 589 nm polarised along c, on a single crystal (quoted by Winchell and Meek, 1947).", "The measured refractive index is 1.658, for light of 589 nm polarised in the basal plane, on a single crystal (quoted by Winchell and Meek, 1947).", "The measured quadrupole coupling of its Ca atoms is 1.39 ± 0.1 MHz, for ⁴³Ca, by nuclear magnetic resonance (quoted by Widdifield et al., Physical Chemistry Chemical Physics, 2014).", "The measured isotropic chemical shift of its C atoms is 168.7 ppm, relative to tetramethylsilane, by solid-state NMR, on calcite in carbonated calcium silicates (Jensen and Skibsted, Magnetic Resonance in Chemistry, 2025).", "The measured elastic constants are C₁₁ = 149.4 GPa, C₁₂ = 57.9 GPa, C₁₃ = 53.5 GPa, C₃₃ = 85.2 GPa and C₄₄ = 34.1 GPa, at room temperature, by Brillouin spectroscopy, on a single crystal (Chen et al., American Mineralogist, 2001).", "The measured elastic constant C₆₆ is 46 GPa, at room temperature, by Brillouin spectroscopy, on a natural crystal (quoted by Pennacchioni, thesis, 2022).", "A measured enthalpy of formation is usually for about 298 K, and from the elements in their standard states. It includes zero-point motion and the heat that the compound and its elements take up from 0 K, which a calculated formation energy leaves out.", "Measured: cohesive energy 2850 kJ/mol (standard enthalpy of atomization).", "Measured: cohesive energy 2849.3 kJ/mol (298 K, enthalpy of atomisation at 298.15 K).", "Measured: density 2.713 g/cm³ (calcite, X-ray diffraction).", "Measured: density 2.71 g/cm³ (trigonal (marble)).", "Measured: density 2.7 g/cm³ (calcite (Iceland spar), 290 K).", "Measured: formation enthalpy -1206.9 kJ/mol (limestone (calcite), 298.15 K).", "Measured: formation enthalpy -1206.9 kJ/mol (calcite).", "Measured: formation enthalpy -1207.6 kJ/mol (298 K).", "Measured: volume 12.25 Å³/atom (295 K, diffraction).", "Measured: volume 12.25 Å³/atom (297 K, diffraction).", "Measured: volume 12.27 Å³/atom (diffraction)."], "notes_on_the_results": {"notes": ["Through its 6 O, Ca shares corners with 6 Ca (Ca–O–Ca 118°) and 6 C. Through its 3 O, C shares corners with 6 Ca.", "Another structure of this formula, a measured one (COD 2100187) in space group Pnma, is level with the crystal, and its volume is about 9% smaller.", "The relaxed crystal is itself among the listed phases, one from the Materials Project, and the Materials Project or the COD lists a sample in its space group.", "No moments survive from a start with parallel spins.", "The band gap is indirect, from the zone-boundary point k = (0, 0.5, 1) to a point near k = (0, 0, 1.07). The least direct gap lies at the zone-boundary point k = (0, 0.5, 1). Here k is in the reciprocal axes of the conventional cell."]}, "run_times": {"relaxation_and_ground_state": ["r²SCAN single point, 2 runs (10 atoms): 4 s (108 k-points, spin-polarised) and 4 s (320 k-points) on 4 vCPUs (Intel Xeon).", "r²SCAN relaxation (10 atoms, 108 k-points, 5 steps): 5 s on 4 vCPUs (Intel Xeon).", "r²SCAN single point with band energies, 2 runs (10 atoms, 108 k-points): 12 s (bands at 18 k-points) and 16 s (bands at 66 k-points) on 4 vCPUs (Intel Xeon).", "Together these used 2.7 vCPU-minutes."]}}